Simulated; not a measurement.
{"formula": "Y6Cu5Zn", "space_group": "Cmmm", "property": "plasma frequency and Fermi velocity", "method": {"name": "r²SCAN", "program": "The DFT code and BoltzTraP2 26.3.1", "known_error": "In our tests on 28 metals, its plasma frequencies missed the measured ones by 13% in the median and were mostly too high, most of all in the magnets Fe and FeSn, at 1.7 and 2.6 times the measured."}, "notes": ["BoltzTraP2 interpolated the bands from 2498 irreducible k-points. The sums over the Fermi surface are at 300 K, without spin–orbit coupling. The plasma frequency is Drude's, unscreened. All electrons are taken to have one mean free path λ, which isn't calculated. Correlations that make electrons heavier are left out."], "structure": {"cell": {"a": 4.922, "b": 14.76, "c": 6.956}, "sites": [["Y", "4k", 0, 0, 0.2452], ["Y", "8n", 0, 0.3314, 0.2481], ["Cu", "2b", 0.5, 0, 0], ["Cu", "4i", 0, 0.1665, 0], ["Cu", "4j", 0, 0.162, 0.5], ["Zn", "2c", 0.5, 0, 0.5]], "relaxed_in": "r²SCAN", "starting_structure": "a calculated one from the Alexandria database"}, "values": {"plasma_frequency_eV": 4.26, "rms_fermi_velocity_1e5_m_per_s": 5.29, "resistivity_times_mean_free_path_1e-16_ohm_m2": 14.9, "lowest_plasma_frequency_eV": 4.08, "highest_plasma_frequency_eV": 4.41, "resistivity_times_mean_free_path_along_best_axis_1e-16_ohm_m2": 14.0, "resistivity_times_mean_free_path_along_worst_axis_1e-16_ohm_m2": 16.1}, "ground_state": {"method": "r²SCAN", "program": "dft", "energy_above_hull_meV_per_atom": 19, "magnetic_order": "none"}, "notes_on_the_results": {"notes": ["The plasma frequency is 4.41 eV along b, 4.30 along a and 4.08 along c, with a root mean square of 4.26. On their own k-mesh, these sums have 0.52 states per eV and atom at the Fermi level.", "The resistivity times λ is 14.0 × 10⁻¹⁶ Ω m² along b, 14.6 along a and 16.1 along c, with a harmonic mean of 14.9."]}, "run_times": {"this_property": ["r²SCAN single point with band energies, 11 runs (12 atoms, 200 k-points): from 6 s (bands at 70 k-points) to 39 s (bands at 972 k-points) on 16 vCPUs (AMD EPYC), summing to 4.5 min.", "BoltzTraP2, band interpolation and Boltzmann transport, 5 runs (12 atoms): from 3 s (9 bands, 70 irreducible k-points) to 33 s (9 bands, 2,498 irreducible k-points) on 4 vCPUs (AMD EPYC), summing to 53 s.", "Together these used 76 vCPU-minutes."]}}